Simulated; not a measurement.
{"film": "amorphous InGaZnO₄ of low density (5.53 g/cm³)", "defect": "one added O", "method": "Plane-wave PAW DFT in our DFT code, at the one k-point (¼, ¼, ¼) and at the film's own fixed lattice. r²SCAN found the structures, with the middle of a smooth cutoff at 330 eV in the searches and then at 540 eV. HSE06, DD-PBE0 and HISS are single points at those structures, at 510 eV. DD-PBE0 has 1/ε∞ = 0.292 of exact exchange, by the film's calculated ε∞, and HISS is a double range-separated hybrid. An even number of electrons was relaxed without spin, and then tested for a lower magnetic state in r²SCAN, but in the hybrids only at a peroxide's saddles with a narrow gap. \"HSE06, relaxed\" is no single point, but has each structure converged again in HSE06. At each charge DFT relaxed starting structures about the site. Where a first round of those gave a form of the wanted sort, with an even number of electrons, a learned potential proposed more. The lowest form of that sort was taken, which needn't be the lowest in the cell. Where hops were searched, it then settled, step by step, into any lower minimum that it reaches with its charge kept, either over less than 0.2 eV or, if that minimum is no hop away, by a way no higher than its lowest hop. The film wasn't annealed about it. At −2 the added O is an oxide ion like the rest, and is taken to be the one that is left over when all O are matched to the perfect film's sites by the least movement. At 0 two O are bonded, as a peroxide. The first starts lay within about 3.5 Å of the chosen O, and were followed wherever they relaxed to. The charge −1, which has one hole within 4.2 Å of the added O, was searched from their forms. A single hole counts as trapped if two atoms have at least 0.45 of its spin in r²SCAN, by Hirshfeld's moments. r²SCAN tends to spread a hole, and to distort the film too little about it. It may find none where a hybrid would, and the hybrids' single points may bind one too weakly. That, or a missed form, would make the correlation energy U too low. So a hole was also relaxed in HSE06 directly, with the metals pushed back from one O near the defect, and the spin set there. It began from r²SCAN's lowest minimum, or from the form with no hole, and r²SCAN's starts may include its result. In \"HSE06, relaxed\", levels and comparisons between sites take the lower of the two forms, unless that hole went over 4.2 Å away. Where it's over 0.1 eV the lower, those comparisons leave out the other methods' values that involve this charge, as a film's means always do. They leave out those values in every method where HSE06's hole didn't stay at the defect, and r²SCAN's lies over 0.2 eV above one that spread or went elsewhere. A formation energy has the Fermi level at the same method's conduction edge, counts O from ½O₂ at rest, and has Kumagai and Oba's correction for a charge's images. A level (q/q′) is the Fermi level at which those charges' lowest forms tie. Unless they say otherwise, levels are counted from the same method's conduction edge in the perfect cell, with its atoms at rest, so a positive one is in the band. The valence edge is that cell's highest filled level, and a level under it means that the holes would rather be in the band. Two charges' forms may lie at different places, and what is calculated from both then includes the energy of that move. A site that has no such form, as one that traps nothing, has no value. Two sites that lead to one form count once. Each quantity is over the sites that have it in all the methods shown, if there are at least four, and a method that lacks over a fifth of its sites isn't shown. Any groups are by the metals about the defect's anion, or for a level or a filling about the O that was taken out.", "film's_making": "The film is modelled by 8 cubic, periodic and stoichiometric cells of 168 atoms, with no surface and no hydrogen of their own. A learned potential cooled each from a melt, at 10 K/ps from 1,900 to 700 K, in a swollen box that it then released, which left it less dense, with wider voids. r²SCAN relaxed the cells to zero pressure, though a cube keeps a shear stress of about 1 GPa, and aged them: it put a vacancy (neutral, and +2) or a proton at each O, or a hydride beside each metal atom, relaxed, undid that and relaxed again, and kept any form that was over 0.04 eV lower with no O–O or metal–metal bond. A wider search can still find lower ones. A sputtered or ALD film isn't made so, and its structure may differ.", "known_errors": {"levels": "At 30 sites of ten such defects in three compositions, r²SCAN's search was repeated with up to twice the starts and other random shakes. Of their 55 forms, 51 kept their energy within 0.05 eV. The other four differed by 0.3 to 0.5 eV (20 to 35% of r²SCAN's mean gap), two each way, so a search can miss a lower form. In cells four times as large, relaxed again in r²SCAN at the lower cutoff and with no new search, 55 formation energies moved by 0.13 eV, and 39 levels by 0.12 (root mean squares; both about 9% of that gap). Those of charged added O, of two holes and of two trapped electrons moved by up to 0.5. At the same structures, 16 r²SCAN levels differed in VASP by 0.04 eV, and 47 formation energies by 0.08 (root mean squares; 3 and 6% of that gap). From each method's conduction edge, 27 two-electron levels of added O, and of N, F or Cl in an O's place, lay on average 0.60 eV higher in r²SCAN than in the RPA with G₀W₀'s edge, and 0.42 higher in HSE06 (20 and 14% of G₀W₀'s gap). DD-PBE0's and HISS's differed from the RPA's by 2 and 4% of it (root mean squares)."}, "lab_check": {"levels": "No energy or level of this defect in an amorphous film was compared with a measurement, so those and their trends with composition are unchecked. We found no sound measured energy of a peroxide of In, Ga or Zn. In crystals, the enthalpies of making Li₂O₂, SrO₂ and BaO₂ from their metals' oxides and O₂ were compared with measured ones, at 298 K and with r²SCAN's harmonic modes. HSE06's were too high by 0.29 eV for each added O (a root mean square; 49% of their size), which misses our bar of 0.2 eV, DD-PBE0's by 49%, HISS's by 41% and r²SCAN's by 27%. HSE06's changes between metals were off by 17% of the measured changes, within our bar of 50%. HSE06's gap of amorphous InGaZnO₄ is 21% under measured ones, and DD-PBE0's and HISS's are 8 to 9% over."}, "density_g/cm³": 5.53, "sites": "16 in 8 cells, each an O that was chosen at random, apart from its cell's others", "of_which_are_in_a_lower_form_of_their_cell,_to_which_the_defect_led,_and_needn't_be_typical": 1, "of_which_had_their_hops_searched,_and_so_could_settle_lower": 16, "mean_gap_eV": {"r²SCAN": 1.37, "HSE06": 2.52, "DD-PBE0": 3.63, "HISS": 3.42, "HSE06, relaxed": 2.6}, "sites_with_a_form_from_r²SCAN's_search,_by_charge": {"0": 16, "−1": 14, "−2": 16}, "sites_with_both_even_charges,_by_the_stablest_at_the_conduction_edge": {"r²SCAN": {"−2": 16}, "HSE06": {"−2": 16}, "DD-PBE0": {"−2": 16}, "HISS": {"−2": 16}, "HSE06, relaxed": {"−2": 15}}, "the level (0/−2) from the conduction edge, in eV": {"sites": 15, "mean": {"r²SCAN": -1.02, "HSE06": -1.19, "DD-PBE0": -1.66, "HISS": -1.59, "HSE06, relaxed": -1.22}, "standard_deviation": {"r²SCAN": 0.21, "HSE06": 0.23, "DD-PBE0": 0.23, "HISS": 0.27, "HSE06, relaxed": 0.23}, "least": {"r²SCAN": -1.39, "HSE06": -1.57, "DD-PBE0": -2.03, "HISS": -2.03, "HSE06, relaxed": -1.59}, "most": {"HSE06": -0.87, "DD-PBE0": -1.35, "HISS": -1.23, "HSE06, relaxed": -0.91}}, "the level (0/−1) from the conduction edge, in eV": {"sites": 16, "mean": {"HSE06, relaxed": -1.0}, "least": {"HSE06, relaxed": -1.66}}, "the level (−1/−2) from the conduction edge, in eV": {"sites": 14, "mean": {"HSE06, relaxed": -1.42}, "standard_deviation": {"HSE06, relaxed": 0.2}, "least": {"HSE06, relaxed": -1.76}, "most": {"HSE06, relaxed": -0.96}}, "the level (0/−2) over the valence edge, in eV": {"sites": 15, "mean": {"r²SCAN": 0.35, "HSE06": 1.32, "DD-PBE0": 1.97, "HISS": 1.82, "HSE06, relaxed": 1.37}, "standard_deviation": {"r²SCAN": 0.26, "HSE06": 0.28, "DD-PBE0": 0.28, "HISS": 0.31, "HSE06, relaxed": 0.27}, "least": {"r²SCAN": 0.03, "HSE06": 0.94, "DD-PBE0": 1.57, "HISS": 1.37, "HSE06, relaxed": 0.96}, "most": {"r²SCAN": 0.81, "HSE06": 1.8, "DD-PBE0": 2.43, "HISS": 2.28, "HSE06, relaxed": 1.8}}, "the level (0/−1) over the valence edge, in eV": {"sites": 16, "mean": {"HSE06, relaxed": 1.6}, "standard_deviation": {"HSE06, relaxed": 0.36}, "least": {"HSE06, relaxed": 1.07}, "most": {"HSE06, relaxed": 2.14}}, "the level (−1/−2) over the valence edge, in eV": {"sites": 14, "mean": {"HSE06, relaxed": 1.17}, "standard_deviation": {"HSE06, relaxed": 0.25}, "least": {"HSE06, relaxed": 0.85}, "most": {"HSE06, relaxed": 1.74}}, "the correlation energy U, which is the second electron's level less the first's, in eV": {"sites": 15, "mean": {"HSE06, relaxed": -0.45}, "standard_deviation": {"HSE06, relaxed": 0.34}, "least": {"HSE06, relaxed": -0.88}, "most": {"HSE06, relaxed": 0.14}}, "the formation energy at charge 0, in eV": {"sites": 16, "mean": {"r²SCAN": 0.76, "HSE06": 0.93, "DD-PBE0": 0.92, "HISS": 0.85, "HSE06, relaxed": 0.92}, "standard_deviation": {"r²SCAN": 0.24, "HSE06": 0.25, "DD-PBE0": 0.25, "HISS": 0.28, "HSE06, relaxed": 0.25}, "least": {"r²SCAN": 0.17, "HSE06": 0.32, "DD-PBE0": 0.31, "HISS": 0.24, "HSE06, relaxed": 0.3}, "most": {"r²SCAN": 1.03, "HSE06": 1.26, "DD-PBE0": 1.26, "HISS": 1.24, "HSE06, relaxed": 1.25}}, "the formation energy at charge −1, in eV": {"sites": 15, "mean": {"HSE06, relaxed": -0.07}, "standard_deviation": {"HSE06, relaxed": 0.3}, "most": {"HSE06, relaxed": 0.42}}, "the formation energy at charge −2, in eV": {"sites": 14, "mean": {"r²SCAN": -1.25, "HSE06": -1.42, "DD-PBE0": -2.36, "HISS": -2.3, "HSE06, relaxed": -1.49}, "standard_deviation": {"HSE06": 0.37, "DD-PBE0": 0.38, "HISS": 0.42, "HSE06, relaxed": 0.37}, "least": {"r²SCAN": -1.84, "HSE06": -2.0, "DD-PBE0": -2.93, "HISS": -2.97, "HSE06, relaxed": -2.04}, "most": {"r²SCAN": -0.73, "HSE06": -0.86, "DD-PBE0": -1.8, "HISS": -1.72, "HSE06, relaxed": -0.92}}}